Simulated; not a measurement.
{"formula": "CaLa2Cr2Ti2O12", "space_group": "C2", "property": "magnetic ordering temperature, exchange couplings and magnons", "method": {"name": "r²SCAN+U (U = 1 eV on Cr and 1.4 eV on Ti) fit to collinear orders' energies, with a classical Monte Carlo", "program": "The DFT code and UppASD 6.0.2", "known_error": "On oxides and fluorides with a U it was mostly too low, and came within a quarter of the measured ordering temperature for 7 of 9 in our first test but only 1 of 11 in a second, where it gave 0.1 to 2 times the measured one, and it was far too high for a ferromagnetic iodide."}, "notes": ["The couplings are from the energies of collinear orders, with the relaxed crystal held. 21 runs were made, in cells of up to 38 atoms. The k-meshes have 48 to 96 points.", "The magnons are from linear spin-wave theory without anisotropy.", "The Curie–Weiss temperature is much rougher than an ordering temperature, and can have the wrong sign where couplings compete.", "A coupling's neighbours are the number of such pairs that an atom of its first site has, on average.", "With the same couplings, quantum spins S would have mean-field and Curie–Weiss temperatures (S + 1)/S times as large as these classical ones.", "With a U the couplings and magnons may still be too strong. Classical spins order too low, which can hide that in the temperature.", "The remaining notes are on the crystal's structure and ground state.", "r²SCAN+U can choose the wrong magnetic order, or give one to a crystal that really has none."], "caution": "Some of these results are doubtful; see the notes after them.", "values": {"neel_temperature_K": 54, "mean_field_temperature_K": 71, "curie_weiss_temperature_K": -46, "model_keeps_the_order": true, "magnon_bandwidth_meV": 21, "fastest_magnon_speed_km_per_s": 8.9, "slowest_magnon_speed_km_per_s": 6.5, "mean_spins_with_what_they_induce_μB": {"Cr": 2.0}, "chief_couplings": [{"pair": "Cr–Cr", "distance_Å": 5.28, "neighbours": 1, "spins": "parallel", "J_meV": 0.27}, {"pair": "Cr–Cr", "distance_Å": 5.33, "neighbours": 1, "spins": "parallel", "J_meV": 0.89}, {"pair": "Cr–Cr", "distance_Å": 5.36, "neighbours": 1, "spins": "parallel", "J_meV": 0.99}, {"pair": "Cr–Cr", "distance_Å": 5.4, "neighbours": 2, "spins": "opposed", "J_meV": -2.58}, {"pair": "Cr–Cr", "distance_Å": 5.4, "neighbours": 1, "spins": "parallel", "J_meV": 1.08}, {"pair": "Cr–Cr", "distance_Å": 5.42, "neighbours": 2, "spins": "opposed", "J_meV": -2.19}, {"pair": "Cr–Cr", "distance_Å": 5.42, "neighbours": 2, "spins": "opposed", "J_meV": -1.82}, {"pair": "Cr–Cr", "distance_Å": 5.47, "neighbours": 2, "spins": "opposed", "J_meV": -1.1}, {"pair": "Cr–Cr", "distance_Å": 9.31, "neighbours": 2, "spins": "opposed", "J_meV": 0.17}]}, "structure": {"cell": {"a": 7.53, "b": 7.794, "c": 7.57, "beta": 90.04}, "sites": [["Ca", "2a", 0, 0, 0], ["La", "2a", 0, 0.5025, 0], ["La", "2b", 0, 0.9914, 0.5], ["Cr", "4c", 0.2481, 0.7469, 0.7468], ["Ti", "4c", 0.2479, 0.2474, 0.7432], ["O", "4c", 0.0036, 0.7347, 0.7155], ["O", "4c", 0.0049, 0.2585, 0.2032], ["O", "4c", 0.2079, 0.7483, 0.9959], ["O", "4c", 0.2117, 0.2474, 0.4945], ["O", "4c", 0.2236, 0.9987, 0.7602], ["O", "4c", 0.2262, 0.9969, 0.2389]], "relaxed_in": "r²SCAN+U (U = 1 eV on Cr and 1.4 eV on Ti)", "starting_structure": "a calculated one from the Alexandria database"}, "ground_state": {"method": "r²SCAN+U", "program": "dft", "energy_above_hull_meV_per_atom": 97, "magnetic_order": "antiferromagnetic"}, "notes_on_the_results": {"notes": ["They are fitted to E = −Σ J e·e over pairs of unit vectors, so a positive J favours parallel spins. There are 12 couplings, out to 9.3 Å, which take in those of longer bonds. Of the couplings, 3 are too small to tell from none, and taken as none. The fit has no separate term for 6 bonds within that reach, the shortest at 7.79 Å, so their couplings are either missing or taken in by others. The fit misses the energies by 0.16 meV per spin, where those energies span 15 meV per spin. So large a misfit could hide weak couplings that matter, so the results are rough.", "All of one atom's couplings add up to: Cr +18.3 meV. In such a sum each counts as positive where it favours this order. In the model, parallel spins lie 15 meV per spin above this order, with the structure held.", "In the model this order is stable against every small turn, so no spiral, canting or other order lies lower.", "The remaining notes are on the crystal's structure and ground state.", "The crystal's relaxation began in space group P1 with 19 atoms in the primitive cell, and ended within 0.03 Å of the higher symmetry of space group C2.", "In our tests on oxides of tetravalent or pentavalent Cr, so narrow a gap in r²SCAN with a U was typically a quarter of HSE06's. So it may be several times too narrow, though the only one that we could set against measurement was too wide."]}, "run_times": {"this_property": ["r²SCAN+U single point, 21 runs (spin-polarised): from 34 s (19 atoms, 96 k-points) to 1.8 min (38 atoms, 48 k-points) on 16 vCPUs (AMD EPYC), summing to 27 min.", "UppASD, classical Heisenberg Monte Carlo temperature scan with the model's ground state and spin waves (4 spins and 28 couplings per cell, supercells of some thousands of spins): 24 s on 16 vCPUs (AMD EPYC).", "Together these used 7.3 vCPU-hours."]}}